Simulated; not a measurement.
{"material": "A free film of tetragonal (P4₂/nmc) ZrO2 with (110) faces, 6 layers of cations thick, at its crystal's own lattice, with 1 × (O replaced by NH) on each face of the cell", "series": ["A free film of tetragonal (P4₂/nmc) ZrO2 with (110) faces, 6 layers of cations thick, at its crystal's own lattice, with both faces ended alike. What changes is the ending.", "A free film of a compound in the phase tetragonal (P4₂/nmc) with (110) faces, 6 layers of cations thick, at its crystal's own lattice, with 1 × (O replaced by NH) on each face of the cell. What changes is the compound.", "A free film of ZrO2 with faces that come from the fluorite cube's {100}, 6 layers of cations thick, at its crystal's own lattice, with 1 × (O replaced by NH) on each face of the cell. What changes is the phase and its face.", "A free film of tetragonal (P4₂/nmc) ZrO2 with (110) faces, 6 layers of cations thick, at its crystal's own lattice, with n × (O replaced by NH) on each face of the cell. What changes is the number n."], "method": "Plane-wave PAW DFT in VASP 6.6.1, with static nuclei and a 600 eV cutoff, on a neutral periodic film of Zr12O22N2H2 with 14 Å of vacuum and a dipole correction. It was cut from the crystal's r²SCAN+rVV10 structure (indexed on a cell of 3.595, 3.595 and 5.204 Å at 90.0°, 90.0° and 90.0°), with a face of 5.084 × 5.204 Å at 90.0°. Energies are on a 2×2 k-mesh that is shifted off Γ. Levels are on a 2×2 one with Γ, which can miss a band's edge, and so are HSE06's energies, as differences from r²SCAN+rVV10's. One-shot HSE06 is HSE06's energy and levels on r²SCAN+rVV10's orbitals, without self-consistency. There is no vibrational energy, substrate or electrode. The learned potential PET-MAD, with an electrostatic term of ours, relaxed 429 arrangements of a face on 1 cut of the crystal, with the inside held, and then 37 whole films. It also relaxed 2 starts made from the forms that like films take at another thickness or strain, in a smaller cell or in a like compound. With steps from PET-MAD, r²SCAN+rVV10 relaxed 3 structures, and this is the lowest that keeps the phase. The others ended -1.16 and -1.44 eV from it. No larger cell was searched, and no other phase unless this film or a like one fell into it. Every atom was free, with no symmetry. The other functionals' values are single points on that structure and on its crystal's. By our own marks, a film keeps its phase if at most a twentieth of its middle layers' bonds break, as few are new, and as vectors they lie within 0.3 Å of the crystal's on average, and keep 40% of the differences between their lengths. A bond that moves by over 1.2 Å counts as broken.", "known_errors": ["We have no measured energy for this sort of ending.", "The crystals' ionisation energies in HSE06, one-shot or self-consistent, against 9 from photoemission on oxides and GaN: 7% off on average (our mark is 10%), and 3 are too large in size; the changes between them are 71% off (mark 50%), and 24 of 27 go the right way. This missed our marks.", "A search with twice the effort, from another seed, found a lower form, by over 0.02 J/m², in 3 of 34 films with an ending or moved ions that keep their phase. The largest gain was 0.09 J/m², or 8% of their mean surface energy.", "The records give the forms so found, but a film with no such start may have missed as much.", "With hydrogen on the faces, the levels depend on which of several nearly tied arrangements is lowest. In 33 of our first 94 watered films with several forms, those within 0.1 eV of each other differed by over 0.5 eV in the vacuum's step, and by up to 1.9 eV, or 30% of an ionisation energy.", "In PBEsol, Quantum ESPRESSO's energies for each area differ from VASP's by 1.1% on average, in 82 of our bare films.", "On average over the 319 of our bare ZrO2 films that had both, one-shot HSE06 differs from self-consistent HSE06 by 0.2% in the energy for each area, +0.05 eV (+0.6%) in the ionisation energy and +0.12 eV (+2.4%) in the gap."], "doubts": ["Some of these results are doubtful; see the notes after them."], "thickness_at_the_crystal's_density_nm": 1.53, "r²SCAN+rVV10_phase": "Of the 48 bonds that its middle has as cut, it has broken 0, and it has made 0 new. As vectors they lie 0.16 Å from the crystal's, and have 98% of the differences between their lengths. The coordination there is 6.5. So it keeps its phase. It is only metastable, as another film that was found lies 1.44 eV a cell (120 meV per cation) lower in r²SCAN+rVV10, at the same lattice. Of the 48 bonds that that one's middle has as cut, it has broken 6, and it has made 0 new. As vectors they lie 0.71 Å from the crystal's, and have -0% of the differences between their lengths. The coordination there is 6.5. So it has left its phase, as it was cut. Of the compound's crystals that we calculated, each turned and strained to fit, the nearest to its middle is monoclinic (P2₁/c), with the atoms a root-mean-square 0.17 Å off, and the next is non-polar orthorhombic (Pbcn), at 0.30 Å. That is no close fit.", "energies": {"about": "The film's energy over that of its crystal and the gases, for the area of its two faces, so it's their mean. The cell takes up 2 NH3 and gives off 2 H2O, as free molecules at 0 K.", "surface_energy_J_per_m2": {"r²SCAN+rVV10": 2.721, "r²SCAN": 2.483, "PBEsol": 2.385, "LDA": 2.689, "one-shot HSE06": 2.344, "HSE06": 2.346, "spread_as_percent_of_the_main_value": 14}, "the_compound's_usual_phase": "monoclinic (P2₁/c)", "the_film's_energy_over_that_phase's_crystal_and_the_gases_meV_per_cation": {"r²SCAN+rVV10": 809.8, "r²SCAN": 763.0, "PBEsol": 734.9, "LDA": 794.8, "one-shot HSE06": 741.7, "HSE06": 741.0}, "its_own_crystal's_part_of_that_meV_per_cation": {"r²SCAN+rVV10": 60.9, "r²SCAN": 79.8, "PBEsol": 78.7, "LDA": 54.7, "one-shot HSE06": 96.6, "HSE06": 95.3}, "coverage": "3.78 × (O replaced by NH) per nm²", "energy_of_the_change_from_the_bare_film_eV": {"for": "each (O replaced by NH)", "r²SCAN+rVV10": 0.965, "r²SCAN": 1.005, "PBEsol": 0.924, "LDA": 0.887, "one-shot HSE06": 0.923, "HSE06": 0.928, "methods_agree_on_the_sign": "yes"}}, "r²SCAN+rVV10_stress": {"about": "The film's stress beyond its crystal's, as the mean of its two faces. It's positive where a face would shrink, and x is along the cell's first axis.", "surface_stress_N_per_m": {"xx": 2.92, "yy": 5.18, "xy": 0.07}}, "levels_eV": {"the_top's_vacuum_over_the_bottom's": {"r²SCAN+rVV10": 0.01, "r²SCAN": 0.01, "PBEsol": 0.01, "LDA": 0.01, "HSE06": 0.01}, "about_the_edges": "Against the vacuum beside each face. The film's own edges are its last filled and first empty levels, wherever in the film they lie. The crystal's edges are those of the bulk, placed by the mean potential at the middle layers' cations, so they leave out surface states and confinement.", "the_film's_own_edges": {"r²SCAN+rVV10": {"top": {"ionisation_energy": 5.78, "electron_affinity": 2.9}, "bottom": {"ionisation_energy": 5.77, "electron_affinity": 2.89}, "gap": 2.88}, "one-shot HSE06": {"top": {"ionisation_energy": 6.33, "electron_affinity": 2.48}, "bottom": {"ionisation_energy": 6.32, "electron_affinity": 2.47}, "gap": 3.85}, "HSE06": {"top": {"ionisation_energy": 6.3, "electron_affinity": 2.54}, "bottom": {"ionisation_energy": 6.3, "electron_affinity": 2.54}, "gap": 3.76}}, "the_crystal's_edges": {"r²SCAN+rVV10": {"top": {"ionisation_energy": 7.13, "electron_affinity": 2.56}, "bottom": {"ionisation_energy": 7.13, "electron_affinity": 2.55}, "gap": 4.58}, "one-shot HSE06": {"top": {"ionisation_energy": 7.86, "electron_affinity": 2.06}, "bottom": {"ionisation_energy": 7.85, "electron_affinity": 2.06}, "gap": 5.79}, "HSE06": {"top": {"ionisation_energy": 7.87, "electron_affinity": 2.17}, "bottom": {"ionisation_energy": 7.86, "electron_affinity": 2.16}, "gap": 5.7}}, "change_in_the_crystal's_ionisation_energy_from_the_bare_film_as_the_faces'_mean": {"r²SCAN+rVV10": -0.96, "one-shot HSE06": -0.97, "HSE06": -0.98, "methods_agree_on_the_sign": "yes"}}, "r²SCAN+rVV10_structure": {"about": "Coordinations are Hoppe's effective ones, with their weighted bond lengths. An anion's charge is Bader's, with its hydrogens'. A face's anions are those down to 1.2 Å under its outer layer of cations.", "space_group_within_0.05_A": "P1", "its_cut_leaves_two_like_faces": true, "the_crystal": {"coordination": 6.7, "bond_A": 2.156, "bader_charge_e": 2.69, "anions": ["8 O on 4 cations at 2.23 Å, -1.34 e"]}, "layers_of_cations_from_the_top": {"coordination": [5.1, 6.5, 6.5, 6.5, 6.5, 5.1], "bond_A": [2.111, 2.156, 2.154, 2.155, 2.157, 2.111], "bader_charge_e": [2.57, 2.68, 2.68, 2.68, 2.68, 2.57]}, "spacings_between_them_A": [2.563, 2.577, 2.556, 2.576, 2.564], "their_changes_from_the_crystal's_percent": [0.8, 1.4, 0.6, 1.3, 0.9], "each_face's_anions_and_any_foreign_ones_inside": {"top": ["1 NH on 2 cations at 2.15 Å, -1.17 e", "1 O on 2 cations at 2.03 Å, -1.27 e", "2 O on 4 cations at 2.24 Å, -1.35 e"], "bottom": ["1 NH on 2 cations at 2.15 Å, -1.18 e", "1 O on 2 cations at 2.03 Å, -1.27 e", "2 O on 4 cations at 2.24 Å, -1.35 e"]}, "cell_A": [[5.084, 0.0, 0.0], [0.0, 5.204, 0.0], [0.0, 0.0, 31.1]], "fractional_positions": {"H": "0.2565 0.2505 0.7745; 0.2548 0.2461 0.2255", "N": "0.2559 0.2452 0.7416; 0.2554 0.2407 0.2584", "O": "0.7605 0.7367 0.7374; 0.2639 0.7543 0.6752; 0.7558 0.2246 0.6751; 0.2637 0.2555 0.6586; 0.7551 0.7249 0.6545; 0.7372 0.2922 0.5885; 0.2519 0.7069 0.5874; 0.2483 0.2006 0.5788; 0.7293 0.8076 0.5751; 0.7586 0.6753 0.5003; 0.2576 0.7871 0.5000; 0.2580 0.2988 0.5000; 0.7583 0.1946 0.4997; 0.7815 0.8012 0.4249; 0.2629 0.1973 0.4213; 0.2593 0.7035 0.4124; 0.7741 0.2867 0.4116; 0.7561 0.7213 0.3455; 0.2479 0.2507 0.3415; 0.7554 0.2211 0.3249; 0.2477 0.7496 0.3248; 0.7511 0.7326 0.2627", "Zr": "0.0046 0.9846 0.7075; 0.5140 0.4933 0.7052; 0.0133 0.4809 0.6249; 0.5044 0.9910 0.6231; 0.5030 0.4963 0.5428; 0.0056 0.9920 0.5394; 0.5087 0.9912 0.4604; 0.0089 0.4926 0.4574; 0.0077 0.9860 0.3770; 0.4984 0.4768 0.3752; 0.9975 0.4889 0.2947; 0.5069 0.9806 0.2925"}}, "notes_on_the_results": {"doubts": ["Any faces with which it leaves its phase are passed over, so its faces needn't be those that it has at other thicknesses.", "The bare film that its change counts from is only metastable, 0.54 J/m² over one that has left the phase, in r²SCAN+rVV10.", "No barrier towards the lower film was calculated, so this one may only rest on a shoulder on the way there."]}, "run_times": ["a crystal's r²SCAN+rVV10 relaxation in VASP, with steps from PET-MAD, 10 runs (12 to 24 atoms): 274 to 1,537 s each on 16 vCPUs (AMD EPYC, Intel Xeon).", "a search of the faces with the learned potential PET-MAD, 5 runs (36 to 38 atoms): 134 to 454 s each on 16 vCPUs (AMD EPYC, Intel Xeon).", "a film's r²SCAN+rVV10 relaxation in VASP, with steps from PET-MAD, 6 runs (36 to 38 atoms): 524 to 1,263 s each on 16 vCPUs (AMD EPYC, Intel Xeon).", "relaxations with the learned potential PET-MAD, 6 runs (36 to 38 atoms): 28 to 82 s each on 8 vCPUs (AMD EPYC, Intel Xeon).", "a film's single points in VASP, in r²SCAN+rVV10, r²SCAN, PBEsol and the LDA, with Bader's charges by critic2, 2 runs (36 to 38 atoms): 605 to 1,427 s each on 16 vCPUs (AMD EPYC).", "a film's one-shot HSE06 single point in VASP, after one in r²SCAN+rVV10, 2 runs (36 to 38 atoms): 319 to 426 s each on 16 vCPUs (AMD EPYC).", "a film's HSE06 single point in VASP, after one in r²SCAN+rVV10, 2 runs (36 to 38 atoms): 1,998 to 2,732 s each on 32 vCPUs (AMD EPYC, Intel Xeon).", "a crystal's single points in VASP, in r²SCAN+rVV10, r²SCAN, PBEsol and the LDA, with Bader's charges by critic2 (12 atoms): 221 s on 8 vCPUs (AMD EPYC).", "a crystal's one-shot HSE06 single point in VASP, after one in r²SCAN+rVV10, 3 runs (12 atoms): 158 to 197 s each on 8 vCPUs (AMD EPYC).", "a crystal's HSE06 single point in VASP, after one in r²SCAN+rVV10 (12 atoms): 736 s on 16 vCPUs (AMD EPYC).", "a crystal's single points in VASP, in r²SCAN+rVV10, r²SCAN, PBEsol and the LDA, with Bader's charges by critic2, 2 runs (12 atoms): 155 to 179 s each on 16 vCPUs (AMD EPYC).", "a crystal's HSE06 single point in VASP, after one in r²SCAN+rVV10, 2 runs (12 atoms): 952 to 1,148 s each on 32 vCPUs (AMD EPYC).", "a crystal's r²SCAN+rVV10 relaxation in VASP, with steps from PET-MAD, 2 runs (12 atoms): 330 to 446 s each on 8 vCPUs (Intel Xeon).", "a molecule's r²SCAN+rVV10 relaxation in VASP, and its single points in the other functionals, 2 runs (3 to 4 atoms): 344 to 457 s each on 16 vCPUs (AMD EPYC, Intel Xeon)."]}